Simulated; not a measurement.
{"formula": "Ti5NbC5", "space_group": "C2/m", "property": "surface energy and work function", "of": {"face": "(0 1 0)", "termination": "Ti5NbC5, with Ti5NbC5 at 2.18 Å beneath it as cut"}, "method": {"name": "r²SCAN on a slab", "program": "dft", "known_error": "In our r²SCAN tests, work functions were 0.2 eV too low on average and up to 0.7 (37 faces of 16 crystals), and five elements' mean surface energies within 21% of measurement; compounds' are untested."}, "notes": ["The surface stress is rough: in our test on one face of a metal, it went from 0.8 to 1.9 N/m with the mesh and the thickness.", "The cut breaks 28.1 Ti–Ti (2.97 to 3.16 Å), 14.0 Ti–C (2.18 Å), 14.0 Ti–Nb (3.07 to 3.11 Å) and 3.5 Nb–C (2.18 Å) bonds per nm², for the two new faces together.", "The slab is bare and stoichiometric. A learned potential (PET-OMat) chose its cut and starting positions, from which r²SCAN relaxed it. A reconstruction may have been missed, and no other thickness was tried."], "structure": {"cell": {"a": 9.738, "b": 4.353, "c": 6.166, "beta": 108.46}, "sites": [["Ti", "2a", 0, 0, 0], ["Ti", "4i", 0.3221, 0, 0.1695], ["Ti", "4i", 0.3288, 0, 0.6532], ["Nb", "2c", 0, 0, 0.5], ["C", "2d", 0, 0.5, 0.5], ["C", "4i", 0.1683, 0, 0.3298], ["C", "4i", 0.1684, 0, 0.8395]], "relaxed_in": "r²SCAN", "starting_structure": "a calculated one from the Alexandria database", "slab": {"atoms": 55, "thickness_A": 10.9, "surface_cell": {"a": 6.17, "b": 9.74, "gamma": 108.5}}}, "values": {"surface_energy_J_per_m2": 1.74, "work_function_eV": 3.87, "tensile_surface_stress_averaged_over_directions_N_per_m": 3.2, "outer_atoms_move_out_from_slab_middle_A": {"Ti": {"least": -0.11, "greatest": -0.01}, "Nb": -0.12, "C": 0.05}}, "ground_state": {"method": "r²SCAN", "program": "dft", "energy_above_hull_meV_per_atom": 32, "magnetic_order": "none"}, "run_times": {"this_property": ["The learned potential PET-OMat, first guess at the structure, which DFT may not use (11 atoms): 12 s on 4 vCPUs (AMD EPYC).", "The learned potential PET-OMat, screening and relaxations of candidate slabs, 3 runs (at most 112 atoms): from 34 s (1 face) to 4.0 min (15 faces) on 16 vCPUs, summing to 5.5 min.", "r²SCAN relaxation in a fixed cell, 4 runs (cell with vacuum): from 35 s (22 atoms, 81 k-points, 6 steps) to 56 s (44 atoms, 36 k-points, 6 steps) on 16 vCPUs (AMD EPYC), summing to 3.0 min.", "r²SCAN single point, 5 runs: from 43 s (11 atoms, 2,028 k-points) to 2.9 min (55 atoms, 54 k-points, cell with vacuum) on 4 vCPUs, summing to 10 min.", "r²SCAN single point, 3 runs (cell with vacuum): from 33 s (22 atoms, 169 k-points) to 68 s (33 atoms, 104 k-points) on 16 vCPUs (AMD EPYC), summing to 2.3 min.", "Together these used 3.6 vCPU-hours.", "These runs were for 4 cuts of its faces together."]}}